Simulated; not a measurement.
{"material": "amorphous Ni₆₇Ca₁₆P₁₂W₅", "nominal_atomic_percent": {"Ca": 16.0, "Ni": 67.0, "P": 12.0, "W": 5.0}, "how_its_cells_were_made": "The learned potential PET-MAD-S 1.6 cooled 6 melts of about 100 atoms (starting temperature 1800 to 2100 K) at 19 to 23 K/ps, with its pressure corrected to DFT's, to 45% of their starting temperature, and then to 300 K in a few ps. VASP, in r²SCAN at one k-point, without spin, then relaxed each glass's atoms and volume at 0 K. So fast a quench leaves more disorder than a real glass has, and the composition may really crystallise or unmix.", "cell": "Number 3 of 6. One cell's values scatter about the glass's.", "atoms_in_the_cell": {"Ca": 16, "Ni": 67, "P": 12, "W": 5}, "structure": {"method": "A learned potential's quench, relaxed in r²SCAN by VASP.", "cubic_cell_side_angstrom": 11.272, "positions_angstrom": {"Ca": [[2.13, 2.69, 3.28], [0.82, 5.23, 1.41], [3.69, 8.76, 6.04], [8.46, 2.91, 9.21], [4.22, 5.05, 2.54], [5.69, 10.59, 3.88], [9.93, 2.32, 1.57], [2.61, 9.94, 0.25], [6.87, 1.72, 6.53], [6.69, 9.32, 0.81], [10.08, 5.87, 4.48], [10.66, 2.66, 6.04], [9.93, 10.45, 0.08], [4.58, 7.93, 9.3], [9.16, 11.25, 3.97], [0.87, 0.78, 8.81]], "Ni": [[2.39, 1.82, 6.04], [9.1, 8.08, 9.86], [0.88, 0.29, 4.27], [1.88, 3.38, 7.92], [0.52, 3.27, 10.42], [8.86, 5.69, 9.47], [4.09, 3.59, 6.53], [6.71, 4.48, 6.91], [2.51, 7.45, 1.47], [5.3, 6.37, 7.13], [6.32, 5.22, 9.19], [0.18, 9.84, 2.59], [0.71, 5.34, 6.86], [6.43, 8.59, 6.58], [5.25, 4.76, 11.21], [7.76, 8.87, 4.63], [7.93, 10.4, 6.71], [3.12, 5.86, 6.1], [4.77, 7.18, 0.66], [3.8, 5.14, 8.52], [1.17, 7.37, 5.57], [1.97, 7.14, 7.9], [8.17, 7.26, 3.0], [7.43, 0.83, 1.91], [5.09, 1.96, 2.95], [0.86, 7.57, 3.2], [10.64, 10.77, 6.18], [6.68, 6.24, 1.51], [3.83, 1.88, 8.35], [2.57, 9.54, 3.24], [0.16, 8.81, 9.6], [3.24, 0.29, 4.35], [7.13, 9.12, 8.96], [9.07, 8.26, 6.56], [6.88, 5.23, 3.6], [7.3, 6.56, 5.53], [1.63, 1.78, 0.46], [10.7, 4.44, 8.68], [5.27, 0.77, 0.79], [7.02, 7.03, 10.53], [9.07, 5.17, 7.02], [3.99, 2.79, 0.91], [2.98, 3.37, 10.15], [10.97, 6.53, 10.32], [8.15, 4.0, 5.15], [8.53, 4.67, 2.1], [3.22, 0.6, 1.98], [1.91, 7.48, 10.4], [5.56, 2.44, 10.19], [3.5, 1.03, 10.51], [1.91, 10.82, 6.44], [9.68, 9.79, 8.31], [5.58, 11.22, 9.7], [3.52, 10.73, 8.59], [5.84, 7.52, 3.65], [3.15, 5.64, 11.12], [9.96, 4.48, 11.19], [0.14, 8.04, 0.76], [0.43, 8.96, 7.14], [7.46, 2.74, 3.36], [10.22, 8.71, 4.51], [1.57, 5.39, 4.28], [4.34, 0.3, 6.55], [7.6, 4.71, 11.19], [3.22, 7.11, 3.94], [5.69, 3.66, 4.74], [8.02, 0.06, 9.22]], "P": [[4.45, 1.9, 5.08], [7.21, 0.94, 11.01], [2.04, 9.22, 8.62], [5.12, 5.93, 5.04], [4.25, 8.37, 2.44], [0.94, 9.46, 4.92], [1.99, 3.95, 5.8], [0.97, 0.46, 2.03], [10.06, 8.13, 2.41], [5.83, 10.41, 7.65], [9.36, 0.62, 7.56], [5.31, 3.53, 8.35]], "W": [[1.55, 5.24, 9.4], [9.02, 6.66, 0.67], [7.55, 6.94, 7.96], [6.52, 3.0, 1.2], [10.52, 6.96, 7.98]]}}, "density": {"method": "The volume that VASP's r²SCAN gave after the learned potential's quench.", "known_error": "Against 31 measured amorphous metals it was 3% high on average, and its root-mean-square error in a change was 9%.", "g_per_cm3": 6.8}, "resistivity": {"method": "Calculated by the Kubo–Greenwood formula, in r²SCAN without spin, by our plane-wave PAW DFT code, at 500 eV on a shifted 3×3×3 mesh. The formula's delta function is broadened to a half-width of 0.1 eV at 1/e of its height. The conductivity is averaged over the axes. The structure is VASP's relaxed one, with no thermal motion, so the temperature enters only by the Fermi function. Spin–orbit coupling, localisation beyond the cell, and a real sample's impurities, voids and surfaces are left out.", "known_error": "It narrowly missed our bar on 93 measured amorphous metals with under 40% of Mn, Fe and Co. It was about 10% low on average, and the root-mean-square error of the logarithm was 26% (32% among films), against 53% for one constant. By a split made afterwards, the 71 that are based on transition metals give 21% against 28%, with 83% of clearly different pairs in the right order, where our bar is 85%. All ten that measure over 300 µΩ cm came out at 0.4 to 0.7 of that. Only one of the 93 held nitrogen, and none was a boride or phosphide of an early transition metal.", "at_300_k_microohm_cm": 207.0, "at_other_broadenings_microohm_cm": {"0.05 eV": 225.0, "0.2 eV": 195.0, "0.4 eV": 187.0}, "notes_on_the_results": {"cautions": ["The ten checked alloys that were calculated at over 200 µΩ cm came out at 0.5 to 1.4 of their measured values, and mostly too low."]}}, "density_of_states": {"method": "Our sums over the same levels, in r²SCAN without spin, by our plane-wave PAW DFT code, each broadened by exp(−x²/s²) with s = 0.15 eV, and counting both spins.", "known_error": "It wasn't checked against measurements. A measured Sommerfeld coefficient is larger than the bare one, by the electrons' coupling to vibrations and spins.", "at_the_fermi_level_per_ev_and_atom": 0.72}, "run_times": ["r²SCAN ground state and Kubo–Greenwood sums in our DFT code (100 atoms): 274 s on 16 vCPUs (AMD EPYC)."]}